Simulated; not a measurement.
{"formula": "Rh4Sn3As", "space_group": "Pm", "property": "orbital make-up of the electronic states", "method": {"name": "r²SCAN, with Löwdin's projections of the states", "program": "our DFT code", "known_error": "In our tests on 61 crystals, our DFT code and VASP agreed within 0.05 eV on a centre and 1 point on a share nine times in ten, but another choice of orbitals often changes a share by 10 to 60% of itself, and typically moves a centre by 0.1 eV, or by 0.3 for an early metal's d and 0.7 for a metal's p."}, "notes": ["Our DFT code projects the states on free atoms' orbitals, made orthogonal by Löwdin's method, and our own script averages over energy, so counts and shares are approximate.", "A shell's centre is the mean energy of the middle 80% of its filled states, over all its element's atoms, and its marks are the means around their 10% and 90% points. Its count includes its share of the bonds, so a formally empty shell has one too.", "Energies are from the Fermi level, and states are counted down to −12 eV, or −17 for Sn 5s, Sn 5p, As 4s and As 4p. A shell may have gaps between its marks, so its centre is a mean and needn't be a level. Weight in a distant band can pull a mark far out, and the centre too.", "Densities of states are of both spins, and are converged to about 5%, except beside narrow peaks and in dips. Those at the Fermi level are averaged over about 0.1 eV, so beside a steep edge they take in its tail.", "The rest of the states lies in shells that aren't named, such as most elements' outer s, or in no orbital, as between the atoms. Most metals' empty p shells aren't projected on, so their neighbours' counts and shares take in part of that weight.", "These states are calculated without spin–orbit coupling, which would split Sn 5p."], "structure": {"cell": {"a": 5.815, "b": 3.752, "c": 6.54, "beta": 90}, "sites": [["Rh", "1a", 0, 0, 0], ["Rh", "1a", 0.4753, 0, 0.9268], ["Rh", "1b", 0.0033, 0.5, 0.4446], ["Rh", "1b", 0.4865, 0.5, 0.5379], ["Sn", "1a", 0.2958, 0, 0.3075], ["Sn", "1a", 0.7875, 0, 0.6406], ["Sn", "1b", 0.6972, 0.5, 0.1455], ["As", "1b", 0.1938, 0.5, 0.807]], "relaxed_in": "r²SCAN", "starting_structure": "a calculated one from the Open Quantum Materials Database"}, "values": {"filled_shells": {"Rh 4d": {"electrons_per_atom": 8.4, "centre_eV": -2.48, "lower_mark_eV": -4.6, "upper_mark_eV": -1.0}, "Sn 5s": {"electrons_per_atom": 1.4, "centre_eV": -7.69, "lower_mark_eV": -9.5, "upper_mark_eV": -3.3}, "Sn 5p": {"electrons_per_atom": 2.4, "centre_eV": -3.34, "lower_mark_eV": -6.7, "upper_mark_eV": -0.8}, "As 4s": {"electrons_per_atom": 1.6, "centre_eV": -11.7, "lower_mark_eV": -12.4, "upper_mark_eV": -6.4}, "As 4p": {"electrons_per_atom": 3.3, "centre_eV": -4.18, "lower_mark_eV": -6.0, "upper_mark_eV": -1.2}}, "states_at_the_fermi_level_per_eV_per_atom": 0.48, "mean_states_per_eV_per_atom_in_ranges_from_the_fermi_level": {"−1.5 to 0 eV": 0.87, "−0.3 to 0 eV": 0.51, "0 to 0.3 eV": 0.33, "0 to 1.5 eV": 0.33}, "shares_at_the_fermi_level_percent": {"Rh 4d": 50, "Sn 5p": 29, "As 4p": 11, "Sn 5s": 4, "As 4s": 1, "the rest": 5}, "states_at_the_fermi_level_per_eV_per_atom_of_its_element": {"Rh 4d": 0.48, "Sn 5s": 0.053, "Sn 5p": 0.37, "As 4s": 0.048, "As 4p": 0.4}}, "ground_state": {"method": "r²SCAN", "program": "our DFT code", "energy_above_hull_meV_per_atom": 33, "magnetic_order": "none"}, "notes_on_the_results": {"notes": ["Within 1.5 eV of the Fermi level the density of states, per eV and atom and averaged over about 0.1 eV, is highest (1.65) at the lower end of that range. Within 1.5 eV of the Fermi level it is lowest (0.18) at +0.45 eV."]}, "run_times": {"this_property": ["Our DFT code, r²SCAN single point with density of states (8 atoms, 360 k-points, 2,160-point k-mesh for the density of states): 69 s on 16 vCPUs (AMD EPYC)."]}}